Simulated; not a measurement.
{"formula": "CoTiO3", "space_group": "R-3", "property": "the electronic and static permittivities, Born charges and optical vibrations at Γ", "method": {"name": "the dielectric response, starting from the crystal as relaxed in r²SCAN0", "program": "our DFT code", "run_in": "PBEsol+U", "as_run": ["Perturbation theory here doesn't take r²SCAN0 with spin, so the crystal was relaxed again in PBEsol+U, with a U of 3.32 eV on Co. Its cell is then 0.2% larger, and its gap on the k-mesh is 2.42 eV."], "in_general": "Perturbation theory gives the electronic permittivity and Born charges, without dispersion corrections. Where it can't take the ground state's functional, the crystal is relaxed in another. Harmonic vibrations give the ions' part. Against measurements, r²SCAN's electronic permittivity was typically 5% off (HSE06's 2%), at worst 31% high or 66% low, and the top frequency 3%. Across 120 crystals, r²SCAN's static permittivity was typically 4% off below 20, and 21% above. Our DFT code gives the electrons' response and force constants. A repeat uses VASP. Our own scripts take slopes where VASP gives only forces or Berry phases, impose symmetry and sum rules, find the modes, and apply Gonze and Lee's formulas.", "caveats": ["In our tests on other crystals, without a U, PBEsol's electronic permittivity was typically 10% above measurement, and more at narrow gaps."]}, "notes": ["Perturbation theory here doesn't take r²SCAN0 with spin, so the crystal was relaxed again in PBEsol+U, with a U of 3.32 eV on Co. Its cell is then 0.2% larger, and its gap on the k-mesh is 2.42 eV. In our tests on other crystals, without a U, PBEsol's electronic permittivity was typically 10% above measurement, and more at narrow gaps.", "Our DFT code calculated the response to a field and the vibrations at Γ by perturbation theory in PBEsol+U, for the relaxed crystal, in its magnetic order."], "values": {"electronic_permittivity": 6.6, "static_permittivity": 22.8, "refractive_index": 2.569, "birefringence": 0.196, "lowest_optical_vibration_at_Γ_in_cm⁻¹": 166, "highest_vibration_at_Γ_without_the_longitudinal_shift_in_cm⁻¹": 678, "highest_vibration_at_Γ_with_the_longitudinal_shift_in_cm⁻¹": 726}, "structure": {"cell": {"a": 5.042, "c": 13.828}, "sites": [["Co", "6c", 0, 0, 0.1434], ["Ti", "6c", 0, 0, 0.3546], ["O", "18f", 0.0174, 0.3727, 0.9211]], "relaxed_in": "r²SCAN0", "starting_structure": "a measured one from the Crystallography Open Database"}, "notes_on_the_results": {"notes": ["Electronic permittivity ε∞, with the ions held: 6.93 in the plane of a and b and 5.94 along c, with a mean of 6.60. Well below the gap and above the vibrations, the mean gives a refractive index of 2.569, and the birefringence is 0.196, with the lower index for a field along c.", "Born charges in e, as means over directions: Co +2.46 (principal values +2.30, +2.30 and +2.79), Ti +5.20 (principal values +3.70, +5.95 and +5.95), O −2.55 (principal values −3.79, −2.50 and −1.38).", "Static permittivity, with the ions free and the cell held: 25.1 in the plane of a and b and 18.3 along c, with a mean of 22.8. Of the 16.2 that the ions add to the mean, 5.99 comes from the vibration at 290 cm⁻¹ (kinetic energy 74% O and 16% Co), 2.96 from that at 233 cm⁻¹ (51% Co and 46% O) and 2.44 from that at 505 cm⁻¹ (86% O and 13% Ti). The lowest vibration that adds 0.1 or more is at 225 cm⁻¹ (43% Co, 41% Ti and 16% O), and adds 1.31. The polar vibrations' mean frequency, weighted by what each adds and taken over inverse squares, is 299 cm⁻¹.", "Optical vibrations at Γ, without the longitudinal shift, run from 166 to 678 cm⁻¹, and number 27. The lowest one's kinetic energy is 87% Co and 11% Ti, and the highest one's 99% O. With the field that a long polar wave brings, the highest frequency in any direction is 726 cm⁻¹, and that vibration's kinetic energy is 69% O and 29% Ti."]}, "run_times": {"this_calculation": ["Our DFT code, PBEsol+U single point, 4 runs (20 atoms, spin-polarised): from 12 s (32 k-points, light settings) to 18 s (49 k-points) on 4 vCPUs (Intel Xeon), summing to 58 s.", "Our DFT code, PBEsol+U single point (20 atoms, 242 k-points, spin-polarised): 24 s on 16 vCPUs (Intel Xeon).", "Our DFT code, PBEsol+U search for the lowest filling of the orbitals, 2 runs (20 atoms, 16 k-points, spin-polarised, light settings): 6 to 65 s each on 4 vCPUs (Intel Xeon).", "Our DFT code, PBEsol+U relaxation (20 atoms, 49 k-points, spin-polarised, 6 steps): 38 s on 16 vCPUs (Intel Xeon).", "Our DFT code, PBEsol+U single point with band energies, 2 runs (20 atoms, 242 k-points, spin-polarised): 32 s (bands at 29 k-points) and 37 s (bands at 48 k-points) on 16 vCPUs (Intel Xeon).", "Our DFT code, PBEsol+U DFPT Γ-point phonons, permittivity and Born charges with their ground state (20 atoms, 81 k-points, 200-point k-mesh for the field's response in a reduced basis, spin-polarised): 28 min on 16 vCPUs (AMD EPYC).", "Together these used 8.2 vCPU-hours."]}}